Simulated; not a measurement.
{"formula": "Ba2YCu4O8", "space_group": "Cmmm", "property": "phonon spectrum", "method": {"name": "harmonic phonons by finite displacements in r²SCAN", "program": "The DFT code for the forces and phonopy 4.13 for the interpolation, with our own scripts for the force constants and sums", "known_error": "In our tests on crystals that r²SCAN makes magnetic metals, the highest optical frequency at Γ, without any longitudinal shift, was typically 4% from the measured one and at worst 19% (12 crystals), but it gave a stable ferromagnet (hcp Co) a large imaginary mode in two programs."}, "notes": ["The force constants are from frozen waves at 10 distinct wavevectors, on a superlattice that is at least 10 Å across.", "The k-mesh stands for a supercell 38 Å across, and not the 48 or more that we aim at in a metal, to keep within our limits on one calculation's memory and time. The softest waves were calculated again with more k-points.", "Its magnetic state has less symmetry than its space group, as has any distortion that comes with it, which can split modes, and where it makes two kinds of one named point, the softer is listed.", "The electrons are smeared by 0.15 eV, which weakens any anomaly that comes from the Fermi surface.", "The sums over the modes are given whether or not the crystal survives to each temperature, and leave out anharmonicity, thermal expansion, the electrons' part and the spins' part.", "The k-points can move a metal's low modes far: in our tests a denser mesh raised one by half in one metal, and made a large imaginary one real in another.", "The spectrum is that of this magnetic state, and weak moments that the real metal lacks could hide an instability.", "An instability that the Fermi surface causes between the calculated wavevectors could be missed, as could a weak one to a uniform strain.", "The Debye temperature is that of a Debye spectrum with the same mean frequency, and can lie far from the usual one, which rests on the sound waves.", "The dispersion's lines are in the reciprocal axes of the conventional cell, and run from Γ up to the wave that doubles the primitive cell. A point with * is interpolated, which is least sure for the lowest branches, and can make a real mode imaginary. The moments make some equivalent directions unlike. Each line is only one of those, and its indices don't say which.", "Wavevectors q are in the reciprocal axes of the conventional cell. After ≡ comes the shortest equivalent one.", "The remaining notes are on the crystal's structure and ground state.", "Without a U, r²SCAN can turn an insulating oxide or halide with moments into a metal.", "r²SCAN can give a metal moments that are too large, or that the real one lacks, and can choose the wrong order."], "caution": "Some of these results are doubtful; see the notes after them.", "values": {"has_imaginary_modes": null, "highest_frequency_cm-1": 613, "optical_frequencies_at_gamma_cm-1": [46, 68, 69, 73, 92, 100, 102, 117, 128, 135, 137, 138, 140, 169, 177, 177, 192, 192, 197, 207, 236, 248, 280, 306, 317, 319, 339, 340, 340, 365, 366, 413, 494, 510, 510, 558, 559, 567, 568, 579, 599, 613], "frequencies_at_zone_boundary_cm-1": {"q = (1, 0, 0) ≡ (0, 1, 0)": [16, 36, 36, 39, 53, 65, 80, 84, 89, 114, 122, 122, 136, 137, 138, 145, 170, 177, 178, 191, 192, 197, 207, 239, 248, 281, 306, 317, 319, 339, 340, 340, 365, 366, 416, 495, 509, 511, 558, 559, 567, 568, 579, 600, 612], "q = (1, 0, 1/2) ≡ (0, 1, 1/2)": [60, 76, 82, 91, 91, 95, 96, 114, 117, 128, 132, 136, 153, 159, 188, 192, 203, 208, 212, 214, 230, 250, 266, 268, 273, 319, 320, 333, 340, 340, 341, 352, 383, 391, 446, 459, 468, 485, 510, 512, 537, 551, 578, 595, 597], "q = (0, 0, 1/2)": [67, 71, 80, 91, 91, 95, 102, 102, 122, 127, 132, 135, 157, 157, 187, 193, 201, 208, 212, 224, 234, 237, 267, 267, 269, 319, 331, 333, 333, 341, 341, 352, 387, 387, 446, 460, 466, 486, 510, 512, 537, 551, 578, 594, 597], "q = (1/2, 1/2, 1/2)": [81, 90, 100, 101, 115, 117, 121, 134, 136, 140, 141, 165, 165, 166, 173, 174, 198, 201, 214, 230, 231, 269, 272, 272, 275, 293, 294, 302, 302, 320, 320, 331, 335, 396, 418, 422, 436, 437, 496, 496, 501, 537, 545, 594, 596], "q = (1/2, 1/2, 0)": [81, 85, 85, 92, 102, 113, 116, 116, 129, 133, 148, 154, 180, 180, 182, 185, 195, 197, 208, 228, 262, 267, 267, 288, 288, 291, 292, 320, 336, 343, 348, 354, 384, 384, 438, 443, 447, 462, 472, 513, 513, 538, 551, 592, 592]}, "dispersion_cm-1": {"(ζ, 0, 0)": {"ζ = 0": [0, 0, 0, 46, 68, 69, 73, 92, 100, 102, 117, 128, 135, 137, 138, 140, 169, 177, 177, 192, 192, 197, 207, 236, 248, 280, 306, 317, 319, 339, 340, 340, 365, 366, 413, 494, 510, 510, 558, 559, 567, 568, 579, 599, 613], "ζ = 1/2*": [81, 85, 85, 92, 102, 113, 116, 116, 129, 133, 149, 154, 180, 180, 182, 185, 195, 197, 208, 228, 264, 266, 267, 288, 288, 289, 293, 320, 336, 343, 348, 354, 384, 384, 439, 443, 447, 462, 472, 513, 513, 538, 551, 592, 592], "ζ = 1": [16, 36, 36, 39, 53, 65, 80, 84, 89, 114, 122, 122, 136, 137, 138, 145, 170, 177, 178, 191, 192, 197, 207, 239, 248, 281, 306, 317, 319, 339, 340, 340, 365, 366, 416, 495, 509, 511, 558, 559, 567, 568, 579, 600, 612]}, "(0, ζ, 0)": {"ζ = 0": [0, 0, 0, 46, 68, 69, 73, 92, 100, 102, 117, 128, 135, 137, 138, 140, 169, 177, 177, 192, 192, 197, 207, 236, 248, 280, 306, 317, 319, 339, 340, 340, 365, 366, 413, 494, 510, 510, 558, 559, 567, 568, 579, 599, 613], "ζ = 1/2*": [10, 19, 30, 41, 55, 73, 83, 84, 89, 114, 116, 126, 135, 137, 138, 142, 169, 177, 178, 191, 192, 197, 207, 237, 248, 280, 306, 317, 319, 339, 340, 340, 365, 366, 415, 495, 510, 511, 558, 559, 567, 568, 579, 599, 613], "ζ = 1": [16, 36, 36, 39, 53, 65, 80, 84, 89, 114, 122, 122, 136, 137, 138, 145, 170, 177, 178, 191, 192, 197, 207, 239, 248, 281, 306, 317, 319, 339, 340, 340, 365, 366, 416, 495, 509, 511, 558, 559, 567, 568, 579, 600, 612]}, "(0, 0, ζ)": {"ζ = 0": [0, 0, 0, 46, 68, 69, 73, 92, 100, 102, 117, 128, 135, 137, 138, 140, 169, 177, 177, 192, 192, 197, 207, 236, 248, 280, 306, 317, 319, 339, 340, 340, 365, 366, 413, 494, 510, 510, 558, 559, 567, 568, 579, 599, 613], "ζ = 1/4*": [44, 64, 68, 78, 83, 94, 101, 105, 110, 118, 124, 130, 139, 161, 161, 164, 181, 187, 199, 209, 213, 220, 223, 237, 271, 309, 314, 320, 330, 332, 337, 360, 373, 374, 420, 487, 504, 510, 523, 526, 548, 559, 578, 598, 604], "ζ = 1/2": [67, 71, 80, 91, 91, 95, 102, 102, 122, 127, 132, 135, 157, 157, 187, 193, 201, 208, 212, 224, 234, 237, 267, 267, 269, 319, 331, 333, 333, 341, 341, 352, 387, 387, 446, 460, 466, 486, 510, 512, 537, 551, 578, 594, 597]}}, "density_of_states": {"bin_width_cm-1": 40, "percent_of_modes": [0, 4, 13, 12, 10, 9, 7, 8, 9, 3, 5, 3, 7, 3, 5, 2]}, "mean_frequency_cm-1": 281, "mean_frequency_by_element_cm-1": {"Ba": 106, "Y": 167, "Cu": 226, "O": 367}, "debye_temperature_of_the_mean_frequency_K": 539, "widest_gap_cm-1": 12, "branch_groups": [{"branches": 43, "range_cm-1": [0, 579], "kinetic_energy_percent": {"O": 52, "Cu": 27, "Ba": 14}}, {"branches": 2, "range_cm-1": [591, 613], "kinetic_energy_percent": {"O": 75, "Cu": 25}}], "zero_point_energy_meV_per_atom": 52.3, "vibrational_free_energy_meV_per_atom": {"50 K": 52, "100 K": 50, "200 K": 38, "298 K": 17, "600 K": -86, "1000 K": -279}, "vibrational_entropy_J_per_K_mol_atoms": {"50 K": 1.8, "100 K": 6.7, "200 K": 16.4, "298 K": 24.1, "600 K": 39.9, "1000 K": 52.3}, "isochoric_heat_capacity_J_per_K_mol_atoms": {"50 K": 4.1, "100 K": 10.3, "200 K": 17.6, "298 K": 20.9, "600 K": 23.8, "1000 K": 24.5}, "isochoric_specific_heat_at_298_K_J_per_g_K": 0.42, "mean_on_site_force_constant_N_per_m": {"Ba": 102, "Y": 163, "Cu": 254, "O": 145}, "rms_displacement_along_one_axis_at_298_K_Å": null, "rms_displacement_along_one_axis_at_0_K_Å": null, "rms_displacement_by_axis_at_298_K_Å": null}, "measured": ["Measured: Debye temperature 467 K (Y124, calorimetric, effective value at 100 K, anharmonicity neglected, specific heat).", "Measured: Debye temperature 550 K (298 K, calorimetric, effective value from heat capacity at room temperature).", "Measured: heat capacity 321 J/(mol K), or 21.4 J/(K·mol of atoms) (298 K, approximate value).", "Measured: heat capacity 321 J/(mol K) (298 K, approximate value)."], "structure": {"cell": {"a": 3.854, "b": 27.102, "c": 3.857}, "sites": [["Ba", "4i", 0, 0.1352, 0], ["Y", "2a", 0, 0, 0], ["Cu", "4j", 0, 0.2872, 0.5], ["Cu", "4j", 0, 0.4389, 0.5], ["O", "4i", 0, 0.4472, 0], ["O", "4j", 0, 0.0525, 0.5], ["O", "4j", 0, 0.2182, 0.5], ["O", "4j", 0, 0.3543, 0.5]], "relaxed_in": "r²SCAN", "starting_structure": "a measured one from the Crystallography Open Database"}, "ground_state": {"method": "r²SCAN", "program": "dft", "energy_above_hull_meV_per_atom": 0, "magnetic_order": "antiferromagnetic"}, "notes_on_the_results": {"notes": ["The mode of 16 cm⁻¹ at the zone-boundary point q = (1, 0, 0) ≡ (0, 1, 0) is within the calculation's noise of zero, and so might be imaginary.", "The zone's boundary is listed only where a wave doubles the cell. The softest mode there has 40% of its kinetic energy on Ba, 28% on Cu, 17% on O and 15% on Y, and moves the atoms mostly along c.", "A mode at Γ or on the zone's boundary is too soft, beside the calculation's noise, to be sure of its frequency or that it's real, so the displacements are unsettled and may be far off, and the sums at 50 to 200 K are less sure than the rest.", "It's calculated as a metal, without LO–TO splitting, so if the real crystal has a gap, the top of each band of modes may be too low.", "The forces are those of its calculated antiferromagnetic order at 0 K.", "The remaining notes are on the crystal's structure and ground state.", "Learned potentials relaxed some other structures of this formula and put them higher, and DFT didn't calculate them, so one may still be lower."]}, "run_times": {"this_property": ["r²SCAN single point, 180 runs (spin-polarised): from 61 s (30 atoms, 128 k-points) to 26 min (60 atoms, 64 k-points) on 16 vCPUs, summing to 16 h.", "r²SCAN single point, 16 runs (60 atoms, 144 k-points, spin-polarised): 3.0 to 9.2 min each on 32 vCPUs, summing to 1.7 h.", "phonopy, phonon spectrum and thermal properties from given force constants (15 atoms): 2 s on 4 vCPUs (AMD EPYC).", "phonopy, phonon density of states from given force constants (15 atoms): 2 s on 4 vCPUs (AMD EPYC).", "phonopy, phonon dispersion from given force constants (15 atoms): 2 s on 4 vCPUs (AMD EPYC).", "Together these used 303 vCPU-hours."]}}